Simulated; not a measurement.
{"formula": "Mn2GeO4", "space_group": "Imma", "property": "a calculation that gave no result", "of": {"calculation": "magnetocrystalline anisotropy", "settings": {"functional": "r2SCAN", "self-consistent": false}}, "method": {"name": "magnetocrystalline anisotropy, for the crystal as relaxed in r²SCAN+U (U = 1.7 eV on Mn)", "program": "dft"}, "notes": ["The remaining notes are on the crystal's structure and ground state.", "The measured crystal that matches it was made under high pressure, and may be only metastable at normal pressure.", "In our tests on oxides of divalent Mn or Ni, the gap in r²SCAN with a U was mostly too narrow, by up to 1.8 eV.", "r²SCAN+U can choose the wrong magnetic order, or give one to a crystal that really has none."], "caution": "The crystal's structure or ground state is in some doubt; see the notes after the results.", "structure": {"cell": {"a": 6.037, "b": 12.107, "c": 8.774}, "sites": [["Mn", "4a", 0, 0, 0], ["Mn", "4e", 0, 0.25, 0.0316], ["Mn", "8g", 0.25, 0.6285, 0.25], ["Ge", "8h", 0, 0.1192, 0.3836], ["O", "4e", 0, 0.25, 0.2801], ["O", "4e", 0, 0.25, 0.786], ["O", "8h", 0, 0.0084, 0.2537], ["O", "16j", 0.2415, 0.1233, 0.4959]], "relaxed_in": "r²SCAN+U (U = 1.7 eV on Mn)", "starting_structure": "a measured one from the Crystallography Open Database"}, "ground_state": {"method": "r²SCAN+U", "program": "dft", "energy_above_hull_meV_per_atom": 0, "magnetic_order": "ferrimagnetic"}, "notes_on_the_results": {"notes": ["The anisotropy is not settled, since spin–orbit coupling cants the spins or mixes the levels too strongly for second variation to hold. Second variation gives K = 0.260 MJ/m³, which isn't given as a value. Spin–orbit coupling is added to the collinear state by second variation. In r²SCAN the spin moments within atomic spheres are Mn1 4.17, Mn2 −4.19, Mn3 ±4.14, O2 −0.04 μB. This calculation leaves out the U, so its moments and gap differ from the ground state's. Without spin–orbit coupling, and on a rough k-mesh, the gap is about 0.6 eV. The finest k-mesh has 360 points, with 176 empty bands and a smearing of 0.05 eV.", "The remaining notes are on the crystal's structure and ground state.", "Its opposed Mn moments are equal, as in an antiferromagnet, and it counts as ferrimagnetic only because no symmetry relates their sites.", "In rougher runs, whose k-points may differ, another magnetic order has nearly the lowest one's energy, and a gap in r²SCAN+U that is about 0.5 eV wider.", "In its magnetic order, a distortion shifts atoms by up to 0.02 Å, which is averaged out in the structure that is given."]}, "run_times": {"this_calculation": ["r²SCAN single point with force-theorem magnetic anisotropy, 2 runs (28 atoms, 45 k-points, spin-polarised): 2.0 min and 4.8 min (360-point k-mesh for the non-self-consistent bands) on 16 vCPUs (AMD EPYC).", "pymatgen, Ewald sums of magnetic dipoles: 2 s on 4 vCPUs (AMD EPYC).", "Together these used 1.8 vCPU-hours."]}}